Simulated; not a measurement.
{"formula": "MnP", "space_group": "Pnma", "property": "orbital make-up of the electronic states", "method": {"name": "r²SCAN, with Löwdin's projections of the states", "program": "our DFT code", "known_error": "In our tests on 61 crystals, our DFT code and VASP agreed within 0.05 eV on a centre and 1 point on a share nine times in ten, but another choice of orbitals often changes a share by 10 to 60% of itself, and typically moves a centre by 0.1 eV, or by 0.3 for an early metal's d and 0.7 for a metal's p."}, "notes": ["Our DFT code projects the states on free atoms' orbitals, made orthogonal by Löwdin's method, and our own script averages over energy, so counts and shares are approximate.", "A shell's centre is the mean energy of the middle 80% of its filled states, over all its element's atoms, and its marks are the means around their 10% and 90% points. Its count includes its share of the bonds, so a formally empty shell has one too.", "Energies are from the Fermi level, and states are counted down to −12 eV, or −17 for P 3p. A shell may have gaps between its marks, so its centre is a mean and needn't be a level. Weight in a distant band can pull a mark far out, and the centre too.", "Densities of states are of both spins, and are converged to about 5%, except beside narrow peaks and in dips. Those at the Fermi level are averaged over about 0.1 eV, so beside a steep edge they take in its tail.", "The rest of the states lies in shells that aren't named, such as most elements' outer s, or in no orbital, as between the atoms. Most metals' empty p shells aren't projected on, so their neighbours' counts and shares take in part of that weight.", "The remaining notes are on the crystal's structure and ground state.", "r²SCAN can give a metal moments that are too large, or that the real one lacks, and can choose the wrong order."], "caution": "The crystal's structure or ground state is in some doubt; see the notes after the results.", "structure": {"cell": {"a": 5.223, "b": 3.216, "c": 5.877}, "sites": [["Mn", "4c", 0.0037, 0.25, 0.1969], ["P", "4c", 0.1868, 0.25, 0.57]], "relaxed_in": "r²SCAN", "starting_structure": "a measured one from the Crystallography Open Database"}, "values": {"filled_shells": {"Mn 3d": {"electrons_per_atom": 5.9, "centre_eV": -2.57, "lower_mark_eV": -5.3, "upper_mark_eV": -0.7}, "P 3p": {"electrons_per_atom": 3.6, "centre_eV": -4.76, "lower_mark_eV": -8.0, "upper_mark_eV": -2.1}}, "states_at_the_fermi_level_per_eV_per_atom": 0.47, "mean_states_per_eV_per_atom_in_ranges_from_the_fermi_level": {"−1.5 to 0 eV": 0.67, "−0.3 to 0 eV": 0.5, "0 to 0.3 eV": 0.42, "0 to 1.5 eV": 0.53}, "shares_at_the_fermi_level_percent": {"Mn 3d": 78, "P 3p": 14, "the rest": 8}, "states_at_the_fermi_level_per_eV_per_atom_of_its_element": {"Mn 3d": 0.74, "P 3p": 0.13}}, "ground_state": {"method": "r²SCAN", "program": "our DFT code", "energy_above_hull_meV_per_atom": 0, "magnetic_order": "antiferromagnetic"}, "notes_on_the_results": {"notes": ["Within 1.5 eV of the Fermi level the density of states, per eV and atom and averaged over about 0.1 eV, is highest (1.08) at −1.05 eV. Within 1.5 eV of the Fermi level it is lowest (0.36) at +0.40 eV.", "The remaining notes are on the crystal's structure and ground state.", "In its magnetic order, a distortion shifts atoms by up to 0.02 Å, which is averaged out in the structure that is given."]}, "run_times": {"this_property": ["Our DFT code, r²SCAN single point with density of states (16 atoms, 275 k-points, 1,620-point k-mesh for the density of states, spin-polarised): 41 s on 16 vCPUs (AMD EPYC)."]}}